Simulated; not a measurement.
{"formula": "RbCu2VS4", "space_group": "Ama2", "property": "relaxed structure and ground state", "method": {"name": "vdW-DF2", "program": "VASP 6.6.1", "in_general": "The crystal is relaxed with density functional theory in VASP, a plane-wave PAW code, using vdW-DF2, a nonlocal van der Waals functional, with spin. DFT starts from a learned potential's guess (PET-MAD or PET-OMat) where that lies near the starting structure, and from the starting structure too where the guess goes far. A few collinear magnetic orders are tried wherever a moment survives, and the relaxation keeps the starting symmetry unless such an order lowers it. All this is at 0 K, for perfectly ordered crystals, without zero-point energy, spin–orbit coupling or a Hubbard U. VASP gives the energies, forces and stresses, and our own optimiser moves the atoms and the cell, with the stress corrected for the finite cutoff."}, "structure": {"cell": {"a": 7.63, "b": 18.679, "c": 5.575}, "sites": [["Rb", "4b", 0.25, 0.1814, 0], ["Cu", "4a", 0, 0, 0.268], ["Cu", "4b", 0.25, 0.3919, 0.246], ["V", "4b", 0.25, 0.3906, 0.7469], ["S", "4b", 0.25, 0.2951, 0.5175], ["S", "4b", 0.25, 0.4908, 0.5155], ["S", "8c", 0.01, 0.3899, 0.9766]], "relaxed_in": "vdW-DF2", "starting_structure": "a measured one from the Crystallography Open Database", "before_relaxation": {"space_group": "Ama2", "cell": {"a": 7.382, "b": 18.187, "c": 5.413}, "sites": [["Rb", "4b", 0.25, 0.1822, 0], ["Cu", "4a", 0, 0, 0.2703], ["Cu", "4b", 0.25, 0.3943, 0.2479], ["V", "4b", 0.25, 0.3911, 0.7486], ["S", "4b", 0.25, 0.296, 0.5118], ["S", "4b", 0.25, 0.4924, 0.5159], ["S", "8c", 0.0076, 0.3908, 0.9807]]}}, "values": {"volume_Å3_per_atom": 24.83, "density_g_per_cm3": 3.27, "formation_energy_eV_per_atom": -0.949, "band_gap_eV": 1.01, "least_direct_gap_eV": 1.11, "magnetic_order": "none"}, "measured": ["Measured at an unlisted temperature: a = 7.382 Å, b = 18.187 Å and c = 5.413 Å (Tillinski et al., Acta Crystallographica C, 2001; COD 2011900). The relaxed volume is 9.3% larger. In the measured cell, the relaxed fractional coordinates put every atom within 0.05 Å of its measured place."], "notes_on_the_results": {"notes": ["Relaxed RbCu₂VS₄: space group Ama2, 16 atoms in the primitive cell, 24.83 Å³ per atom, 3.27 g/cm³", "Neighbours: Rb has 9 S at 3.43 to 3.84 Å [2 more S at 4.31 Å]. Cu1 and Cu2 have 4 S at 2.36 to 2.38 Å and 2 V at 2.78 to 2.80 Å [CuS₄ tetrahedron, angles 101 to 121°]. V has 4 S (1 at 2.20, 2 at 2.23 and 1 at 2.27 Å) and 4 Cu (1 at 2.78, 1 at 2.79 and 2 at 2.80 Å) [VS₄ tetrahedron]. S1 has 1 V at 2.20 Å, 1 Cu at 2.36 Å (V–S–Cu 76°) and 4 Rb (1 at 3.43, 1 at 3.58 and 2 at 3.84 Å). S2 has 1 V at 2.27 Å, 3 Cu at 2.38 Å and 1 Rb at 3.56 Å. S3 has 1 V at 2.23 Å, 2 Cu at 2.36 and 2.37 Å and 2 Rb at 3.57 and 3.77 Å. The shortest Cu–Cu distance is 3.82 Å.", "Formation energy: −0.949 eV per atom, from bcc Rb (space group Im-3m), fcc Cu (space group Fm-3m), bcc V (space group Im-3m) and orthorhombic S₈ (space group Fddd).", "Magnetism: no moments survive from a start with parallel spins.", "Band gap (vdW-DF2): 1.01 eV, indirect, from the zone-boundary point k = (0, 0.5, 0.5) to Γ. The least direct gap is 1.11 eV, at the zone-boundary point k = (0, 0.5, 0.5). Here k is in the reciprocal axes of the conventional cell."]}, "run_times": {"this_calculation": ["VASP, vdW-DF2 single point, 2 runs (16 atoms): 2.1 min (48 k-points) and 2.4 min (20 k-points, spin-polarised, light settings) on 32 vCPUs (AMD EPYC).", "The learned potential PET-OMat, finite-difference Hessian to precondition DFT's relaxation (16 atoms): 8 s on 4 vCPUs (AMD EPYC).", "VASP, vdW-DF2 relaxation (16 atoms, 20 k-points, 4 steps): 3.9 min on 32 vCPUs (AMD EPYC).", "VASP, vdW-DF2 single point with band energies (16 atoms, 24 k-points, bands at 87 k-points): 5.2 min on 32 vCPUs (AMD EPYC).", "Together these used 7.3 vCPU-hours."]}}